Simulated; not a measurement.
{"step": "Al(N(CH3)2)(CH3)* → Al(CH3)* + N(CH3)2*", "face": "Mo(111)", "about": "Part of a network of reactions for the thermal atomic layer deposition of Mo on itself. The slab was cut from the crystal at rev-vdW-DF2's lattice (a = 3.149 Å), and is 9.7 Å thick, with its lowest 50% of atoms held. In rev-vdW-DF2 its surface energy is 8% above that of the lowest face that was tried, (110). In rev-vdW-DF2's tests of this slab with Cl, CO and an adatom, a finer k-mesh than the energies' moved an energy of adsorption by up to 0.03 eV (1.5%), a wider cell (where the site was the same) by 0.010 eV (0.6%), and more held layers by 0.06 eV (3.7%), where the percentages are of those energies' mean size.", "method": "Plane-wave PAW DFT in our DFT code. rev-vdW-DF2 made the structures and vibrations, from starts that learned potentials proposed, and r²SCAN+rVV10, optB88-vdW and RPBE are single points on those structures. optB88-vdW is close kin to rev-vdW-DF2, so their agreement shows little, and RPBE has no dispersion, so it binds large fragments too weakly. A star marks what is adsorbed. Each fragment is alone in its cell on a clean face, where a film that grows is crowded and rough. Energies are electronic, with no zero-point energy unless they say so. The slab is Mo84, with its lowest 42 atoms held, in a cell of 1.20 nm² by 27.5 Å, with a dipole correction. Its k-mesh is 2×2 shifted for structures and 3×3 shifted for energies, which are extrapolated from a Gaussian smearing of 0.2 eV. Each energy had a search for lower electronic states. rev-vdW-DF2's also tested for a magnet, and the other methods have spin only where it found one. Wavenumbers are with the slab held still, so by the reduced mass the stretch of a bond to one of its atoms is too low, by up to about half where that atom is much the lighter. Reactants and products are each at their lowest found, and apart, from runs that aren't among those timed here. Atoms count as bonded within 1.22 times the sum of their covalent radii plus 0.1 Å, and hollows of different stacking aren't told apart.", "search": "The learned potential PET-MAD began 18 scans and 40 guesses with the bonds half made, and refined the lowest, which it also tried at 24 other places. Another learned potential climbed from 32 copies of the lowest tops. DFT tried 4 of the lowest paths, and a lower one may exist. Moves between sites and conformers are taken to be faster than the step. One calculator jumped between all these structures, which is the likely cause of any warning on its trajectory's energy.", "known_errors": ["Against 15 barriers of small molecules on Ru, Rh, Ir and NiAl, derived from measurements (three are those of functionals that match molecular beams, one of them RPBE), the mean absolute error was 0.41 eV (46% of the mean size) in rev-vdW-DF2, 0.50 (55%) in r²SCAN+rVV10, 0.35 (39%) in optB88-vdW and 0.16 (18%) in RPBE. On average rev-vdW-DF2 put the 7 from the gas 0.56 eV (77%) too low, the 5 splittings on the surface 0.29 eV (31%) too low and the 3 recombinations 0.28 eV (22%) too high. In rev-vdW-DF2, 29 differences between them of over 0.2 eV (0.87 on average) were 58% off, and 86% had the right sign. So rev-vdW-DF2 missed our pass mark (0.2 eV and 25%, with differences under 50% off and 85% right in sign). RPBE met it. Trends between faces are barely tested. No measured case had a halogen, a precursor or a large ligand, or was on Mo or a silicide.", "In all 26 whole reactions that were checked against tabulated enthalpies (of metal halides, carbonyls and RuO₄), all four methods put the way from the gaseous precursor to the film too far uphill, by a mean 1.6 to 1.9 eV a molecule (47% to 57% of the mean size). Their spread doesn't show this error, and how it's shared among the steps is unknown.", "A random 162 steps were searched again on PET-MAD alone, about three times as hard and from another seed. In rev-vdW-DF2 its top was over 0.1 eV lower (about 14% of a typical barrier) in 24, and that much higher in 11. Only 10 of the lower ones were converged saddles that lead to the products, and those were at most 0.5 eV lower.", "As a test of the program alone, VASP made r²SCAN+rVV10 single points on the same structures for 1099 steps of smaller fragments without spin. Its barriers differed from our DFT code's by a mean 0.004 eV (0.6% of their mean size), and by at most 0.03."], "outcome": "The top is a saddle that was converged on DFT's forces, with a negative curvature along its mode. DFT relaxations from its two sides gave the structures before and after it. Those could stop at 0.05 eV/Å, so either may be a shelf and no true minimum.", "top_above_the_reactants_eV": {"rev-vdW-DF2": 0.46, "r²SCAN+rVV10": 0.54, "optB88-vdW": 0.46, "RPBE": 0.35, "range": "0.19 eV, 42% of their mean size (0.08 eV without RPBE)"}, "reaction_energy_eV": {"rev-vdW-DF2": 0.08, "r²SCAN+rVV10": 0.02, "optB88-vdW": 0.13, "RPBE": 0.21, "range": "0.19 eV, 173% of their mean size (0.11 eV without RPBE)", "signs": "too near zero to tell"}, "rates": {"about": "By transition-state theory, at kT/h over the highest in free energy of the top and the two sides, with no tunnelling, diffusion or count of equivalent paths. Where two fragments meet, a constant is per site, and is to be multiplied by both coverages. The adsorbate's atoms vibrate harmonically on a rigid slab, with imaginary modes and those under 50 cm⁻¹ raised to that, which understates the entropy of what is loosely bound.", "°C": [200, 300, 400], "forward": {"rev-vdW-DF2_zero_point_change_to_the_top_eV": -0.05, "rev-vdW-DF2_prefactor_over_the_top_at_300_°C_per_s": "2.3e+13", "log10_rate_constant_per_s": {"rev-vdW-DF2": [8.9, 9.7, 10.3], "r²SCAN+rVV10": [8.0, 9.0, 9.7], "optB88-vdW": [8.9, 9.7, 10.3], "RPBE": [10.1, 10.7, 11.1], "range": [2.1, 1.7, 1.4], "range_without_RPBE": [0.9, 0.7, 0.6]}}, "backward": {"rev-vdW-DF2_zero_point_change_to_the_top_eV": 0.02, "rev-vdW-DF2_prefactor_over_the_top_at_300_°C_per_s": "6.4e+12", "log10_rate_constant_per_s": {"rev-vdW-DF2": [8.6, 9.3, 9.9], "r²SCAN+rVV10": [7.0, 8.1, 8.8], "optB88-vdW": [9.1, 9.8, 10.2], "RPBE": [11.1, 11.4, 11.7], "range": [4.1, 3.3, 2.9], "range_without_RPBE": [2.1, 1.7, 1.4]}}}, "in_rev-vdW-DF2": {"apart": {"Al(N(CH3)2)(CH3)*": "Al to 7 Mo; C to 1 Mo; N to 1 Mo", "Al(CH3)*": "Al to 7 Mo; C to 1 Mo", "N(CH3)2*": "N to 2 Mo"}, "along_the_path": {"before": {"eV_against_the_top_on_the_structures_mesh": -0.45, "parting_Al1–N10_Å": 1.95, "bonded": "Al to 7 Mo; C to 1 Mo; N to 1 Mo"}, "top": {"eV_against_the_top_on_the_structures_mesh": 0.0, "parting_Al1–N10_Å": 2.77, "bonded": "Al to 7 Mo; C to 1 Mo; N to 1 Mo"}, "after": {"eV_against_the_top_on_the_structures_mesh": -0.03, "parting_Al1–N10_Å": 3.29, "bonded": "Al to 7 Mo; C to 1 Mo; N to 1 Mo"}}, "at_the_top": {"bonds_to_the_slab_Å": {"Al1–Mo(s)": [2.63, 2.69, 2.74, 2.77, 3.0, 3.06, 3.1], "C2–Mo(s)": [2.34], "N10–Mo(s)": [2.02]}, "own_bonds_Å": {"Al1–C2": 2.15, "C6–N10": 1.46, "N10–C11": 1.46}, "bader_charge_e": -0.09, "bader_charges_e": {"Al1": 1.05, "C2": -0.71, "C6": 0.33, "N10": -1.13, "C11": 0.32}, "work_function_eV": {"clean": 4.27, "with_it": 3.77}, "d_band_centre_of_the_bonded_atoms_when_clean_eV": -0.17, "largest_move_of_a_slab_atom_Å": 0.2, "wavenumbers_cm-1": "65i 46 79 122 147 174 185 190 201 218 240 247 262 297 408 462 498 590 916 1022 1055 1098 1122 1148 1210 1360 1366 1376 1394 1409 1422 1423 1441 2856 2860 2864 2912 2916 2918 2951 2965 2991", "structure_Å": "Al1 0.00 0.00 1.02; C2 -0.43 1.67 2.31; H3 0.22 2.55 2.46; H4 -1.49 1.93 2.53; H5 -0.15 0.96 3.12; C6 2.86 0.82 2.99; H7 3.89 0.70 3.38; H8 2.84 1.72 2.35; H9 2.18 0.98 3.85; N10 2.47 -0.35 2.21; C11 2.33 -1.53 3.06; H12 3.30 -1.77 3.54; H13 1.59 -1.35 3.87; H14 2.01 -2.40 2.47; Mo(s) 0.10 -0.01 -1.61; Mo(s) 1.76 1.89 -0.71; Mo(s) -2.42 0.47 -0.69; Mo(s) 0.92 -2.39 -0.66; Mo(s) -1.62 -1.97 0.01; Mo(s) -0.76 2.42 0.12; Mo(s) 2.60 -0.48 0.20"}}, "run_times": ["a search for a fragment's poses with the learned potential PET-MAD (98 atoms): 925 s on 16 vCPUs (Intel Xeon).", "a search for a step's saddles with the learned potential PET-MAD (98 atoms): 852 s on 16 vCPUs (AMD EPYC).", "rev-vdW-DF2 search for a saddle and its ends in our DFT code, with the learned potential PET-MAD choosing the steps, 2 runs (98 atoms): 961 to 1,630 s each on 16 vCPUs (AMD EPYC, Intel Xeon).", "rev-vdW-DF2 relaxation of a slab in our DFT code (84 atoms): 71 s on 16 vCPUs (Intel Xeon).", "rev-vdW-DF2 single point on a slab in our DFT code, with a search for lower electronic states, 3 runs (84 to 98 atoms): 73 to 595 s each on 16 vCPUs (AMD EPYC, Intel Xeon).", "r²SCAN+rVV10 single point on a slab in our DFT code, with a search for lower electronic states, 2 runs (84 to 98 atoms): 220 to 693 s each on 16 vCPUs (AMD EPYC, Intel Xeon).", "optB88-vdW single point on a slab in our DFT code, with a search for lower electronic states, 2 runs (84 to 98 atoms): 70 to 109 s each on 16 vCPUs (AMD EPYC).", "RPBE single point on a slab in our DFT code, with a search for lower electronic states, 2 runs (84 to 98 atoms): 80 to 162 s each on 16 vCPUs (AMD EPYC, Intel Xeon).", "searches for saddles and their ends with a learned potential, and not DFT (98 atoms): 33 s on one shared H100.", "rev-vdW-DF2 force constants of an adsorbate by finite differences in our DFT code, 3 runs (98 atoms): 1,538 to 2,514 s each on 16 vCPUs (Intel Xeon)."]}